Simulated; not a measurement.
{"formula": "Zr3N4", "space_group": "Pnma", "property": "point defect", "of": {"defect": "O on N's site", "site": ["N", "4c", 0.006, 0.25, 0.7745]}, "method": {"name": "HSE06 supercell at one k-point, with the atoms held where r²SCAN left them after a search in PBEsol, and corrected for its size", "program": "VASP 6.6.1, with our DFT code for the band gap and the permittivities, and pydefect 0.10.1 for the correction", "known_error": "Twenty donors' levels were 0.13 eV from measured ones on average, but the eight deeper than 0.1 eV were 0.3 off and the worst 1.2."}, "notes": ["Only the nearest neighbours are listed, so longer bonds may be left out.", "A shallow level's depth isn't the hybrid's own, since the model takes its mass and permittivity from the study in r²SCAN.", "The remaining notes are on the crystal's structure and ground state.", "The gap in r²SCAN is typically 20 to 30% too narrow, by our tests."], "caution": "Some of these results are doubtful; see the notes after them.", "structure": {"cell": {"a": 9.797, "b": 3.282, "c": 10.817}, "sites": [["Zr", "4c", 0.0691, 0.25, 0.1249], ["Zr", "4c", 0.1069, 0.25, 0.5935], ["Zr", "4c", 0.2308, 0.25, 0.8529], ["N", "4c", 0.006, 0.25, 0.7745], ["N", "4c", 0.2624, 0.25, 0.2151], ["N", "4c", 0.3567, 0.25, 0.4819], ["N", "4c", 0.397, 0.25, 0.9723]], "relaxed_in": "r²SCAN", "starting_structure": "a calculated one from the Materials Project"}, "values": {"host_band_gap_eV": 1.98, "stable_charges": [1, 0], "further_charges_may_be_stable": true, "transition_levels": [{"charges": "+1/0", "above_valence_band_eV": 1.98, "below_conduction_band_eV": 0.0, "kind": "shallow donor"}]}, "ground_state": {"method": "r²SCAN", "program": "our DFT code", "energy_above_hull_meV_per_atom": 0, "magnetic_order": "none"}, "notes_on_the_results": {"notes": ["Charges from +1 to −1 were calculated, in a supercell of 84 atoms whose images lie 9.8 Å apart. There, at one mean-value k-point, away from Γ, VASP relaxed ten defect structures with PBEsol, and then, with r²SCAN, the best at each charge that the defect held. A relaxation stops, often at its first step in the second functional, once it is predicted to gain under 4 meV more in the first or 8 meV in the second, and that gain is counted. One that runs out of steps may have up to 50 meV left. The size correction (after Kumagai and Oba) uses a static permittivity of 46 to 70 by axis. Of three sites it is on the one that is lowest at a charge of +1, by 0.17 and 0.54 eV in PBEsol. Its other charges were started only there, and on another site its levels may differ. Of the four sites that N has, only three were calculated.", "VASP then ran HSE06 on two of the defect's structures and on the perfect cell, with the atoms held. Those are the states that were stable in r²SCAN or might become so, and the hybrid hasn't tested any other charge. The valence-band top is the perfect cell's highest level, moved by r²SCAN's step from its k-point to the true top, and the gap of 2.0 eV is HSE06's by our DFT code.", "As the Fermi level rises through the gap, the defect's charge goes from +1 to 0. (+1/0) is shallow: no deeper state of its electron was found, and a hydrogen-like model with a calculated band mass of 1.7 free-electron masses binds it by under 0.01 eV. No negative state was found to be stable in the gap.", "Counting from the valence-band top, the study from r²SCAN's energies, in the same gap, has (+1/0) shallow, under 0.01 eV from the conduction-band bottom by a hydrogen-like model.", "At a charge of +1, it has 4 Zr at 2.16 to 2.33 Å, where N had 4 Zr at 2.10 to 2.36 Å.", "In HSE06 some of the charge is in a band at a charge of 0, so that state is left out.", "At a charge of −1 the extra electrons spread widely from each of the search's usual starting structures that settled in PBEsol, whose conduction band lies too low. So four distorted starting structures were relaxed again at a k-point where that band lies 0.35 eV higher. None gave a settled structure with those electrons localised in the gap. A DX centre isn't ruled out.", "These further numbers aren't settled. A state at a charge of 0 isn't counted, since some of the charge is in a band. If it is counted, then by HSE06's own states, at +1 and 0, (+1/0) lies 0.11 eV below the conduction-band bottom. The energy of so spread an electron depends on the cell. At its one k-point, the perfect crystal's lowest empty level lies 0.19 eV above the conduction-band bottom, and the electron gains up to 0.13 eV by exchange with itself."]}, "run_times": {"this_property": ["Our DFT code, r²SCAN single point (28 atoms, 32 k-points): 14 s on 4 vCPUs (AMD EPYC).", "Our DFT code, HSE06 single point with band energies (28 atoms, 48 k-points, bands at 1 k-point): 4.0 min on 16 vCPUs (AMD EPYC).", "Our DFT code, r²SCAN single point with band energies (28 atoms, 81 k-points, bands at 4 k-points): 9 s on 16 vCPUs (AMD EPYC).", "Our DFT code, r²SCAN DFPT Γ-point phonons, permittivity and Born charges with their ground state (28 atoms, 84 k-points, further k-points of its own for the field's response): 3.0 min on 16 vCPUs (AMD EPYC).", "pydefect, finite-size charge corrections, 10 runs: 2 to 3 s each on 4 vCPUs (AMD EPYC), summing to 26 s.", "Its runs, timed or not, include those on the perfect crystal, and the semilocal search for the defect's structures."]}}